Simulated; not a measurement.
{"formula": "NbRuGa", "space_group": "P6_3/mmc", "property": "plasma frequency and Fermi velocity", "method": {"name": "r²SCAN", "program": "The DFT code and BoltzTraP2 26.3.1", "known_error": "In our tests on 28 metals, its plasma frequencies missed the measured ones by 13% in the median and were mostly too high, most of all in the magnets Fe and FeSn, at 1.7 and 2.6 times the measured."}, "notes": ["BoltzTraP2 interpolated the bands from 432 irreducible k-points. The sums over the Fermi surface are at 300 K, without spin–orbit coupling. The plasma frequency is Drude's, unscreened. All electrons are taken to have one mean free path λ, which isn't calculated. Correlations that make electrons heavier are left out."], "values": {"plasma_frequency_eV": 5.62, "rms_fermi_velocity_1e5_m_per_s": 5.95, "resistivity_times_mean_free_path_1e-16_ohm_m2": 9.51, "lowest_plasma_frequency_eV": 5.19, "highest_plasma_frequency_eV": 6.39, "resistivity_times_mean_free_path_along_best_axis_1e-16_ohm_m2": 7.86, "resistivity_times_mean_free_path_along_worst_axis_1e-16_ohm_m2": 10.6}, "structure": {"cell": {"a": 4.425, "c": 5.343}, "sites": [["Nb", "2a", 0, 0, 0], ["Ru", "2c", "1/3", "2/3", 0.25], ["Ga", "2d", "1/3", "2/3", 0.75]], "relaxed_in": "r²SCAN", "starting_structure": "a calculated one from the Alexandria database"}, "ground_state": {"method": "r²SCAN", "program": "dft", "energy_above_hull_meV_per_atom": 128, "magnetic_order": "none"}, "notes_on_the_results": {"notes": ["The plasma frequency is 5.19 eV in the ab plane and 6.39 along c, with a root mean square of 5.62. On their own k-mesh, these sums have 0.52 states per eV and atom at the Fermi level.", "The resistivity times λ is 10.6 × 10⁻¹⁶ Ω m² in the ab plane and 7.86 along c, with a harmonic mean of 9.51."]}, "run_times": {"this_property": ["r²SCAN single point with band energies, 4 runs (6 atoms, 648 k-points): from 9 s (bands at 80 k-points) to 25 s (bands at 320 k-points) on 4 vCPUs (Intel Xeon), summing to 69 s.", "r²SCAN single point with band energies (6 atoms, 648 k-points, bands at 432 k-points): 7 s on 16 vCPUs (Intel Xeon).", "BoltzTraP2, band interpolation and Boltzmann transport, 3 runs (6 atoms, 6 bands): from 5 s (80 irreducible k-points) to 7 s (432 irreducible k-points) on 4 vCPUs (AMD EPYC), summing to 18 s.", "Together these used 7.7 vCPU-minutes."]}}